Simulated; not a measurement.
{"formula": "BaCu6Ge2S8", "space_group": "Pbcm", "property": "relaxed structure and formation energy", "method": {"name": "r²SCAN", "program": "dft", "known_error": "On compounds other than oxides and halides in our tests, it missed measured formation enthalpies by 0.06 eV per atom and volumes by 1.6% on average. Its competing phases and elements may have used any of our builds. Put on one zero, their energies agreed within 0.13 meV per atom in nine of ten, but about one magnetic run in fifty ended in another state."}, "notes": ["A learned potential took the relaxation's first steps, and DFT finished it. No distortion of lower symmetry was looked for, except any that an order of spins or orbitals brings, so the crystal may be unstable against one.", "The hull is built from a list of measured and predicted phases of these elements, in the same method. Most of those were relaxed by a learned potential and then loosely by DFT, which in a few left the potential's cell as it was.", "In our tests the cohesive energies of 22 transition metals missed by 0.4 eV per atom on average, and a compound carries its elements' errors in proportion.", "A label such as Cu1 counts that element's sites, in the structure's order.", "The formation energy is relative to bcc Ba, fcc Cu, diamond Ge and orthorhombic S₈.", "Our list of phases has no other structure of this formula, so none was compared.", "r²SCAN puts Cu's and Ag's filled d levels too high, so such a compound's gap is typically 0.6 to 1.1 eV too narrow, and can close."], "values": {"formation_energy_eV_per_atom": -0.633, "energy_above_hull_meV_per_atom": 24, "cohesive_energy_eV_per_atom": 3.97, "band_gap_eV": 1.19, "gap_is_direct": true, "least_direct_gap_eV": 1.19, "density_g_per_cm3": 4.78, "volume_Å3_per_atom": 18.82, "magnetic_order": "none", "dimensions_of_bonding": 3, "is_polar": false, "nearest_neighbours_Å": {"Ge–S": 2.21, "Cu–S": 2.27, "Ba–S": 3.05}, "neighbours": {"Ba": "8 S at 3.05 to 3.42 Å and 2 Cu at 3.40 Å [2 more S at 4.02 Å]", "Cu1": "4 S at 2.27 to 2.35 Å [CuS₄ tetrahedron, angles 98 to 128°]", "Cu2": "3 S (1 at 2.27, 1 at 2.29 and 1 at 2.31 Å) and 2 Cu at 2.80 and 2.85 Å [CuS₃ trigonal plane]", "Cu3": "4 S at 2.29 to 2.42 Å and 1 Cu at 2.80 Å [CuS₄, with angles of 93 to 128°]", "Ge1 and Ge2": "4 S at 2.21 to 2.27 Å [GeS₄ tetrahedron, angles 101 to 115°]", "S1 and S2": "1 Ge at 2.21 to 2.23 Å, 2 Cu at 2.29 to 2.39 Å and 2 Ba at 3.05 to 3.30 Å", "S3": "1 Ge at 2.25 Å and 3 Cu (1 at 2.27, 1 at 2.29 and 1 at 2.31 Å)", "S4 and S5": "1 Ge at 2.23 to 2.27 Å, 3 Cu at 2.27 to 2.42 Å and 1 Ba at 3.32 to 3.42 Å"}, "shortest_distances_of_other_pairs_Å": {"Cu–Ge": 3.44, "Ba–Ge": 3.99}, "lowest_mixture_of_other_formulas": [{"formula": "Cu3GeS4", "space_group": "I-42m", "share_of_atoms": 0.471, "formation_energy_eV_per_atom": -0.429, "structure_is_from": "Alexandria"}, {"formula": "BaCu2GeS4", "space_group": "P3_121", "share_of_atoms": 0.471, "formation_energy_eV_per_atom": -0.968, "structure_is_from": "the Materials Project"}, {"formula": "Cu", "share_of_atoms": 0.059}], "energy_above_that_mixture_meV_per_atom": 24}, "structure": {"cell": {"a": 6.109, "b": 11.979, "c": 17.485}, "sites": [["Ba", "4d", 0.0693, 0.2281, 0.25], ["Cu", "8e", 0.0517, 0.0042, 0.6285], ["Cu", "8e", 0.4424, 0.5926, 0.5469], ["Cu", "8e", 0.4924, 0.2059, 0.1247], ["Ge", "4c", 0.0082, 0.25, 0], ["Ge", "4d", 0.4566, 0.9573, 0.25], ["S", "4d", 0.1903, 0.4962, 0.25], ["S", "4d", 0.4219, 0.7716, 0.25], ["S", "8e", 0.2251, 0.63, 0.0556], ["S", "8e", 0.2285, 0.1656, 0.584], ["S", "8e", 0.3128, 0.0269, 0.1404]], "relaxed_in": "r²SCAN", "before_relaxation": {"source": "a calculated one from the Materials Project", "space_group": "Pbcm", "cell": {"a": 6.138, "b": 12.06, "c": 17.656}, "sites": [["Ba", "4d", 0.0731, 0.2263, 0.25], ["Cu", "8e", 0.0486, 0.0056, 0.6284], ["Cu", "8e", 0.4412, 0.5936, 0.5472], ["Cu", "8e", 0.4979, 0.2052, 0.1252], ["Ge", "4c", 0.0104, 0.25, 0], ["Ge", "4d", 0.4585, 0.9566, 0.25], ["S", "4d", 0.1855, 0.4936, 0.25], ["S", "4d", 0.4184, 0.7706, 0.25], ["S", "8e", 0.2238, 0.6283, 0.055], ["S", "8e", 0.2306, 0.1664, 0.585], ["S", "8e", 0.3157, 0.0272, 0.1402]]}}, "notes_on_the_results": {"notes": ["Through its 8 S, Ba shares faces with 2 Cu, edges with 4 Cu and 2 Ge, and corners with 4 Ba, 6 Cu and 4 Ge. Through its 4 S, Cu1 shares edges with 2 Ba, and corners with 7 Cu (Cu–S–Cu 100 to 139°) and 4 Ge. Through its 3 S, Cu2 shares corners with 2 Ba, 6 Cu (Cu–S–Cu 74 to 124°) and 3 Ge. Through its 4 S, Cu3 shares a face with 1 Ba, and corners with 1 Ba, 7 Cu (Cu–S–Cu 74 to 139°) and 4 Ge. Through its 4 S, Ge1 shares corners with 2 Ba and 12 Cu. Through its 4 S, Ge2 shares edges with 2 Ba, and corners with 2 Ba and 10 Cu.", "The relaxed crystal is itself among the listed phases, one from the Materials Project, and the Materials Project or the COD lists a sample in its space group.", "No moments survive from a start with parallel spins.", "The band gap is direct, at Γ."]}, "run_times": {"relaxation_and_ground_state": ["The learned potential PET-MAD, first guess at the structure, which DFT may not use (68 atoms): 17 s on 4 vCPUs (Intel Xeon).", "r²SCAN single point (68 atoms, 8 k-points, spin-polarised): 68 s on 4 vCPUs (Intel Xeon 6975P-C).", "r²SCAN single point (68 atoms, 36 k-points): 33 s on 16 vCPUs (AMD EPYC).", "r²SCAN relaxation (68 atoms, 8 k-points, 5 steps): 47 s on 16 vCPUs (Intel Xeon).", "r²SCAN single point with band energies, 2 runs (68 atoms, 8 k-points): 27 s (bands at 9 k-points) and 50 s (bands at 26 k-points) on 16 vCPUs (AMD EPYC).", "Together these used 48 vCPU-minutes."]}}